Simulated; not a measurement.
{"formula": "C20H22O6", "space_group": "C2", "property": "band gap under pressure", "method": {"name": "r²SCAN+rVV10, from cells of slightly less and more volume with the shape and atoms relaxed, at 0 K", "program": "dft", "known_error": "In our tests of r²SCAN on nine mostly stiff crystals without moments, the gap's dE/d ln V was on average 1.0 eV from the measured one and its dE/dP 7 meV per GPa, though a soft crystal's error per GPa can be many times that."}, "notes": ["Its molecules, chains or layers are only weakly bound to one another, so the modulus, and any slope per GPa, is rough.", "The remaining notes are on the crystal's structure and ground state.", "In a crystal of molecules, the gap in r²SCAN+rVV10 was typically 35 to 45% narrower than by G₀W₀ in our tests."], "values": {"gap_slope_with_pressure_meV_per_GPa": -106, "gap_slope_with_log_volume_eV": 1.57, "least_direct_gap_slope_with_log_volume_eV": 1.25, "hydrostatic_bulk_modulus_GPa": 14.9}, "structure": {"cell": {"a": 17.05, "b": 4.805, "c": 9.806, "beta": 93.78}, "sites": [["C", "4c", 0.0062, 0, 0.4243], ["C", "4c", 0.058, 0.0857, 0.8116], ["C", "4c", 0.0636, 0.268, 0.2581], ["C", "4c", 0.0713, 0.9972, 0.6651], ["C", "4c", 0.1222, 0.4942, 0.2365], ["C", "4c", 0.1348, 0.5839, 0.1044], ["C", "4c", 0.1668, 0.6061, 0.3474], ["C", "4c", 0.1923, 0.7825, 0.0842], ["C", "4c", 0.2236, 0.8061, 0.3267], ["C", "4c", 0.237, 0.893, 0.1951], ["H", "4c", 0.0298, 0.9146, 0.8647], ["H", "4c", 0.0397, 0.8124, 0.4016], ["H", "4c", 0.0696, 0.601, 0.7065], ["H", "4c", 0.0847, 0.069, 0.2183], ["H", "4c", 0.1139, 0.1351, 0.8667], ["H", "4c", 0.0989, 0.5006, 0.0184], ["H", "4c", 0.1131, 0.1388, 0.6216], ["H", "4c", 0.1548, 0.5425, 0.4497], ["H", "4c", 0.2025, 0.8528, -0.0181], ["H", "4c", 0.2185, 0.5494, 0.8191], ["H", "4c", 0.2431, 0.3966, 0.5865], ["O", "4c", 0.0096, 0.3289, 0.8151], ["O", "4c", 0.052, 0.2411, 0.3971], ["O", "4c", 0.1061, 0.7291, 0.6666]], "relaxed_in": "r²SCAN+rVV10", "starting_structure": "a measured one from the Crystallography Open Database"}, "ground_state": {"method": "r²SCAN+rVV10", "program": "dft", "energy_above_hull_meV_per_atom": 214, "band_gap_eV": 4.28, "magnetic_order": "none"}, "notes_on_the_results": {"notes": ["With 2% less and more volume (steps of 0.02 in ln V), and the shape and atoms relaxed, the pressure changes by +0.33 and −0.27 GPa, which is a bulk modulus of 14.9 GPa. Each 1% of volume changes a by 0.16%, b by 0.23% and c by 0.61%, and the angles too.", "The r²SCAN+rVV10 gap changes by −34 meV when squeezed and by +29 meV when stretched, so dE/d ln V is 1.57 eV and dE/dP is −105.6 meV per GPa.", "The least direct gap changes by −25 meV when squeezed and by +25 meV when stretched, so its dE/d ln V is 1.25 eV and its dE/dP is −84.0 meV per GPa.", "The remaining notes are on the crystal's structure and ground state.", "Its volume ends 6% smaller than in the measured structure from which it began. The calculation leaves out thermal and zero-point expansion."]}, "run_times": {"this_property": ["r²SCAN+rVV10 relaxation in a fixed cell, 9 runs (48 atoms, 108 k-points): from 17 s (1 step) to 2.6 min (10 steps) on 16 vCPUs, summing to 10 min.", "r²SCAN+rVV10 single point with band energies, 3 runs (48 atoms, 24 k-points, bands at 22 k-points): 22 to 35 s each on 16 vCPUs (Intel Xeon), summing to 79 s.", "Together these used 3.1 vCPU-hours."]}}